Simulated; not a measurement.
{"formula": "NaSb2", "space_group": "C2/m", "property": "spin–orbit splittings at the band edges", "method": {"name": "r²SCAN with spin–orbit coupling", "program": "dft", "known_error": "In our tests on 11 semiconductors with no atom heavier than tellurium, r²SCAN's split-off energies were typically 5% under the measured ones (in Carrier and Wei, arXiv:cond-mat/0403409), while its gaps are usually too narrow, and its spin splittings have had only one test against measurement (Sakano et al., arXiv:1205.3005)."}, "notes": ["The bands, and so the gap, were made self-consistent with spin–orbit coupling, with no atom moved.", "The crystal has an inversion, which with time reversal keeps every level twofold, so no band's spins are split.", "Coordinates of k are in the reciprocal axes of the conventional cell."], "caution": "The crystal's structure or ground state is in some doubt; see the notes after the results.", "values": {"r²SCAN_gap_without_the_coupling_eV": 0.17, "r²SCAN_gap_with_the_coupling_eV": 0.12, "valence_top_at": "zone-boundary point k = (0, 0, 0.5)", "conduction_bottom_at": "zone-boundary point k = (1, 0, 0)", "valence_spin_splitting_meV": 0, "valence_spin_splitting_coefficient_α_eV_Å": 0, "conduction_spin_splitting_meV": 0, "conduction_spin_splitting_coefficient_α_eV_Å": 0}, "structure": {"cell": {"a": 13.311, "b": 4.23, "c": 6.508, "beta": 87.67}, "sites": [["Na", "4i", 0.1551, 0, 0.1523], ["Sb", "4i", 0.1749, 0, 0.654], ["Sb", "4i", 0.4701, 0, 0.2915]], "relaxed_in": "r²SCAN+rVV10", "starting_structure": "a guess, made by putting other elements into another crystal's structure, and relaxing or resizing it with learned potentials"}, "ground_state": {"method": "r²SCAN+rVV10", "program": "dft", "energy_above_hull_meV_per_atom": 14, "magnetic_order": "none"}, "notes_on_the_results": {"notes": ["Without the coupling, neither edge is a threefold level that lies clear of the other bands, so no split-off energy is given.", "The remaining notes are on the crystal's structure and ground state.", "In r²SCAN+rVV10, a gap as narrow as this crystal's is often half the real one, or less."]}, "run_times": {"this_property": ["r²SCAN single point, 2 runs (6 atoms): 6 s (48 k-points) and 18 s (192 k-points) on 4 vCPUs (Intel Xeon).", "r²SCAN single point with band energies (6 atoms, 128 k-points, bands at 196 k-points): 8 s on 16 vCPUs (Intel Xeon).", "r²SCAN single point with band energies (6 atoms, 128 k-points, bands at 10 k-points): 14 s on 4 vCPUs (Intel Xeon).", "r²SCAN+SOC single point with band energies (6 atoms, 80 k-points, with a search for the band edges over many further k-points): 15 s on 16 vCPUs (Intel Xeon).", "Together these used 8.7 vCPU-minutes."]}}